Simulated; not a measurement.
{"formula": "AgInBi", "space_group": "Immm", "property": "optical response and colour of a metal", "method": {"name": "r²SCAN+rVV10", "program": "dft", "known_error": "In our tests on 21 metals, its reflectance near 633 nm missed the measured one by 4 percentage points in the median, but by 19 to 28 in copper, TiN and AuAl₂, and in an earlier test by 38 in VN."}, "notes": ["The spectrum is that of independent particles, without local fields or spin–orbit coupling. The free electrons' damping isn't calculated, but taken as 0.1 eV. The transitions between bands are smeared by 0.1 eV, and their lifetimes, which would smooth peaks and dips, are left out.", "A reflectance is a flat surface's at normal incidence, and the colour is that of its mirror reflection in daylight. They and ε are means over polarisations. The film is free-standing and has that mean ε, and the sunlight is AM1.5G. The sphere is far smaller than the wavelength, and a value for a range is a mean over photon energy.", "r²SCAN+rVV10 puts the filled d bands of Ag too high, so any transitions from them begin too low, in a true metal by some tenths of an eV.", "The lowest plasmon is taken as the first energy at which ε₁ rises through zero with an ε₂ under 2, or under 5 if that zero is sharp. The strongest peak of energy loss can lie far higher. Over 8 eV ε₁ often grazes zero, so the plasmon can be many eV wide, and another zero could have counted. Its energy hasn't been tested against measurement."], "values": {"unscreened_plasma_energy_of_free_electrons_eV": 6.79, "least_unscreened_plasma_energy_over_polarisations_eV": 5.85, "polarisation_of_plasmon_and_onset": "along b", "lowest_plasmon_eV": 10.79, "interband_onset_eV": null, "reflectance_percent": {"450 nm": 72, "550 nm": 77, "633 nm": 76, "650 nm": 77}, "permittivity_at_633_nm": {"ε1": -23, "ε2": 25}, "interband_ε2": {"0.5 eV": 78, "0.75 eV": 70, "1 eV": 51, "1.25 eV": 46, "1.5 eV": 42, "2 eV": 24, "3 eV": 11, "5 eV": 3.6}, "plasmonic_quality_−ε1/ε2_at_633_nm": 0.91, "colour_CIELAB": {"L*": 90, "a*": -1, "b*": 3, "C*": 3}, "sunlight_absorbed_by_an_opaque_piece_percent": 23, "daylight_through_a_10_nm_film_percent": 16, "width_of_hyperbolic_range_eV": 0.0, "absorption_of_a_small_sphere_in_water_um2_per_um3": {"400 to 700 nm": 11, "700 to 1350 nm": 2.5}, "mean_interband_ε2_from_800_to_2500_nm": 56}, "structure": {"cell": {"a": 4.179, "b": 5.953, "c": 11.77}, "sites": [["Ag", "4i", 0, 0, 0.3776], ["In", "4g", 0, 0.243, 0], ["Bi", "4j", 0.5, 0, 0.2007]], "relaxed_in": "r²SCAN+rVV10", "starting_structure": "a calculated one from the Alexandria database"}, "ground_state": {"method": "r²SCAN+rVV10", "program": "dft", "energy_above_hull_meV_per_atom": 105, "magnetic_order": "none"}, "notes_on_the_results": {"notes": ["The free electrons' plasma energy is 6.79 eV (6.8 along a, 7.7 along b and 5.8 along c). The plasmon is given for light polarised along b, where the crystal conducts best. With the transitions between bands, the lowest plasmon lies at 10.79 eV, where that polarisation's ε₁ rises through zero and ε₂, with the free electrons' part, is 0.72.", "For light polarised along b, the ε₂ of the transitions between bands is already over 1 at 0.3 eV, the lowest energy that is looked at, so no onset is given. A clear window, in which it stays under 1 just above the plasmon, is looked for only where the plasmon lies under 5 eV.", "At 633 nm, depending on the polarisation, it reflects 77% along a, 78% along b and 75% along c, a contrast of 3 points.", "The absorption of a small sphere of it in water has no strong, clear peak between 0.5 and 5 eV, but rises to 125 μm² per μm³ by 5 eV. The sphere's plasmon needs ε₁ near −3.5 and a small ε₂."]}, "run_times": {"this_property": ["r²SCAN+rVV10 single point with independent-particle optics (6 atoms, 432 k-points, 91 bands, k·p interpolation between the k-points): 91 s on 4 vCPUs (AMD EPYC)."]}}